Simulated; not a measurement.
{"formula": "Ca2CoFeO6", "space_group": "P-1", "property": "magnetic ground state among collinear orders", "method": {"name": "r²SCAN+U (U = 2.3 eV on Co and 2.5 eV on Fe)", "program": "dft", "known_error": "On oxides and halides with a U in our tests, it told rightly whether a magnet has a net moment or is an antiferromagnet in 158 of 184, missed measured ordered moments by 0.3 μB on average, and gave an order to 10 of 11 that really have none. Its competing phases and elements may have used any of our builds. Put on one zero, their energies agreed within 0.13 meV per atom in nine of ten, but about one magnetic run in fifty ended in another state."}, "notes": ["The moments are spins alone, and a site's is that within a sphere whose radius is about 0.4 of its atom's shortest bond.", "A label such as O1 counts that element's sites, in the structure's order.", "The polarisation is averaged over about 0.1 eV."], "caution": "Some of these results are doubtful; see the notes after them.", "structure": {"cell": {"a": 5.254, "b": 5.286, "c": 5.315, "alpha": 119.42, "beta": 90.86, "gamma": 118.76}, "sites": [["Ca", "2i", 0.2574, 0.5081, 0.7584], ["Co", "1a", 0, 0, 0], ["Fe", "1f", 0.5, 0, 0.5], ["O", "2i", 0.1822, 0.9254, 0.6655], ["O", "2i", 0.2896, 0.0078, 0.2065], ["O", "2i", 0.2957, 0.5172, 0.214]], "relaxed_in": "r²SCAN+U (U = 2.3 eV on Co and 2.5 eV on Fe)", "starting_structure": "a calculated one from the Alexandria database"}, "values": {"magnetic_order": "ferromagnetic", "kind_of_order_is_decided_in_this_method": false, "net_moment_μB_per_formula_unit": 7.0, "magnetisation_T": 0.77, "site_moments_μB": {"Co": 2.68, "Fe": 3.13, "O1": 0.07, "O2": 0.16, "O3": 0.07}, "spin_polarisation_at_fermi_level_percent": 100, "whole_band_gap_of_the_insulating_spin_eV": 0.82, "list_of_orders": [{"order": "parallel spins", "energy_meV_per_magnetic_atom": 0}, {"order": "spins opposed in half of the Co–Fe pairs at 3.71 Å, none at 3.76 Å, none at 3.81 Å and half of the Co–Co pairs at 5.25 Å", "energy_meV_per_magnetic_atom": 5.2}, {"order": "spins opposed in none of the Co–Fe pairs at 3.71 Å, half at 3.76 Å, none at 3.81 Å and half of the Co–Co pairs at 5.25 Å", "energy_meV_per_magnetic_atom": 14.7}, {"order": "Co opposed to Fe (spins opposed in all of the Co–Fe pairs at 3.71 Å, all at 3.76 Å, all at 3.81 Å and none of the Co–Co pairs at 5.25 Å)", "energy_meV_per_magnetic_atom": 211}]}, "ground_state": {"method": "r²SCAN+U", "program": "dft", "energy_above_hull_meV_per_atom": 62}, "notes_on_the_results": {"notes": ["By their coarse meshes of k-points, the list's energies can be several meV off.", "The magnetic order is undecided, since the lowest states are too close to rank with confidence. One of them has opposed spins and no net moment, and the values are for another. The pairs that O bridges at over 140° are Co–O–Fe at 3.71 to 3.81 Å (156 to 162°).", "This is the lowest state found from 15 collinear starts. The list's distances and energies, per Co or Fe atom, are from rougher runs with fewer k-points, on the structure relaxed from parallel spins. With the two compared states relaxed and with the full k-points, the best other state lies 1.6 meV per Co or Fe atom higher. The best other state turns over less often than the simplest orders do, as with two layers up and two down, or unevenly, as with one spin in four. Against parallel spins, the lowest of the simplest lies at +35 meV per Co or Fe atom with the full k-points. The list leaves out further states, from +49 up.", "The electrons with a U may settle in several states, and this is the lowest that a search found in this cell.", "It is a half-metal, with its gap in the minority spin.", "The crystal comes out as a metal with its U, which suits insulators: a U favours moments, and an order of charges or orbitals that would open a gap can be missed."]}}